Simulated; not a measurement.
{"formula": "La2CoAlO6", "space_group": "R-3", "property": "Seebeck coefficient against doping and temperature", "of": {"carriers": "electrons"}, "method": {"name": "Boltzmann equation at a constant relaxation time, on HSE06's bands with spin–orbit coupling, as our own script fitted them to its levels and r²SCAN's", "program": "The DFT code and BoltzTraP2 26.3.1", "known_error": "In our only tests with gaps over 1 eV in r²SCAN, on three oxides and TiCoSb, whose gaps reach 2.2 eV, it fell short of all 14 measured coefficients, typically by a third."}, "notes": ["BoltzTraP2 interpolated the bands from 266 k-points that symmetry leaves distinct, and misses further points near the edges by about 1 meV.", "Each mass is that of one parabolic band with as many electrons and the same conductivity or Seebeck coefficient.", "The values without an axis are for grains of all orientations side by side.", "While one sign of carrier conducts, the coefficient depends on how the relaxation time changes with energy, and not on its length. The second set of values has scattering in proportion to the density of states, which in doped crystals missed measurements by more, nearly always falling short, and sometimes had the wrong sign.", "Doping only moves the Fermi level in the static crystal's bands, which is crude at 10²¹ per cm³. Phonon drag and polarons are left out, and whether the crystal can be so doped or so heated isn't calculated.", "The remaining notes are on the crystal's structure and ground state.", "In a compound of low-spin Fe, Co or Ni without moments, the gap in r²SCAN+U can be too wide as well as too narrow."], "caution": "Some of these results are doubtful; see the notes after them.", "values": {"net_doping_per_cm3": [1e+18, 1e+19, 1e+20, 1e+21], "seebeck_coefficient_microvolt_per_K": {"300 K": [-611, -414, -222, -74], "600 K": [-702, -504, -308, -131], "900 K": [-752, -553, -356, -168]}, "seebeck_coefficient_with_scattering_by_density_of_states_microvolt_per_K": {"300 K": [-558, -361, -174, -39], "600 K": [-646, -448, -253, -81], "900 K": [-696, -498, -301, -118]}, "seebeck_coefficient_by_axis_microvolt_per_K": {"a": {"300 K": [-612, -414, -222, -74], "600 K": [-702, -504, -308, -131], "900 K": [-752, -554, -356, -168]}, "c": {"300 K": [-611, -414, -222, -74], "600 K": [-702, -504, -308, -130], "900 K": [-751, -553, -356, -168]}}, "conductivity_over_relaxation_time_1e18_per_ohm_m_s": {"300 K": [0.022, 0.22, 2.2, 20], "600 K": [0.02, 0.2, 2.0, 18], "900 K": [0.018, 0.18, 1.8, 16]}, "conductivity_over_relaxation_time_by_axis_1e18_per_ohm_m_s": {"a": {"300 K": [0.022, 0.22, 2.2, 19], "600 K": [0.02, 0.2, 2.0, 18], "900 K": [0.017, 0.17, 1.7, 16]}, "c": {"300 K": [0.023, 0.23, 2.3, 20], "600 K": [0.021, 0.21, 2.1, 19], "900 K": [0.018, 0.18, 1.8, 17]}}, "fermi_level_above_the_conduction_band_bottom_eV": {"300 K": [-0.12, -0.06, 0.01, 0.13], "600 K": [-0.3, -0.18, -0.05, 0.11], "900 K": [-0.5, -0.32, -0.14, 0.08]}, "conductivity_mass_in_electron_masses": {"300 K": [1.3, 1.3, 1.3, 1.4], "600 K": [1.4, 1.4, 1.4, 1.6], "900 K": [1.6, 1.6, 1.6, 1.8]}, "seebeck_mass_in_electron_masses": {"300 K": [2.5, 2.5, 2.5, 2.6], "600 K": [2.5, 2.5, 2.5, 2.5], "900 K": [2.5, 2.5, 2.5, 2.4]}, "highest_power_factor_over_relaxation_time_1e10_W_per_m_K2_s": {"300 K": 13, "600 K": 31, "900 K": 45}, "doping_at_that_power_factor_per_cm3": {"300 K": 3e+20, "600 K": 7e+20, "900 K": 1e+21}, "seebeck_coefficient_at_that_power_factor_microvolt_per_K": {"300 K": -138, "600 K": -152, "900 K": -168}, "gap_of_these_bands_eV": 3.98}, "structure": {"cell": {"a": 5.379, "c": 13.082}, "sites": [["La", "6c", 0, 0, 0.2498], ["Co", "3a", 0, 0, 0], ["Al", "3b", 0, 0, 0.5], ["O", "18f", 0.002, 0.4641, 0.2495]], "relaxed_in": "r²SCAN+U (U = 2.3 eV on Co)", "starting_structure": "a calculated one from the Alexandria database"}, "ground_state": {"method": "r²SCAN+U", "program": "dft", "energy_above_hull_meV_per_atom": 0, "magnetic_order": "none"}, "notes_on_the_results": {"notes": ["The bands are r²SCAN's, corrected by a fit to HSE06's own levels at 83 k-points. Near the edges the fit misses a point that is left out of it by about 28 meV, on average.", "The bands have a gap of 3.98 eV, against a gap of 1.75 eV in r²SCAN with spin–orbit coupling. HSE06 places f bands only roughly, so these results would be unreliable if the narrow f bands of La lay near a band edge, which this calculation doesn't tell.", "Within 0.3 eV of their bottom, the conduction bands have minima at the zone-boundary point k = (0, 0.5, 1) (3 valleys). Here k is in the reciprocal axes of the conventional cell. Near the valence band's top the fit misses one of HSE06's own levels by 73 meV. Valleys with a barrier of under 15 meV between them count as one.", "The highest power factor is sought among the dopings of 10¹⁷ to 10²¹ per cm³ that give the coefficient the carriers' own sign, and leave the Fermi level within 0.5 eV of the gap. At 900 K it is still rising at one of those limits.", "The remaining notes are on the crystal's structure and ground state.", "In its magnetic order, a distortion shifts atoms by up to 0.02 Å, which is averaged out in the structure that is given."]}, "run_times": {"this_property": ["r²SCAN single point, 2 runs (10 atoms): 7 s (98 k-points) and 13 s (7×7×7 k-mesh) on 4 vCPUs (AMD EPYC).", "r²SCAN single point with band energies, 2 runs (10 atoms, 98 k-points): 6 s (bands at 7 k-points) and 10 s (bands at 91 k-points) on 4 vCPUs (AMD EPYC).", "r²SCAN+SOC single point with band energies, 4 runs (10 atoms, 98 k-points): from 10 s (bands at 10 k-points) to 26 s (bands at 113 k-points) on 16 vCPUs (Intel Xeon), summing to 75 s.", "Gaussian-process model of a hybrid's correction to the bands, 5 runs: 2 s each on 4 vCPUs (AMD EPYC), summing to 10 s.", "HSE06+SOC single point with band energies, 4 runs (10 atoms, 50 k-points, light settings): from 42 s (bands at 17 k-points) to 1.7 min (bands at 22 k-points) on 16 vCPUs, summing to 4.7 min.", "BoltzTraP2, band interpolation and Boltzmann transport (10 atoms, 11 bands, 266 irreducible k-points): 10 s on 4 vCPUs (AMD EPYC).", "BoltzTraP2, band interpolation and search for valleys (10 atoms, 11 bands, 266 irreducible k-points): 3 s on 4 vCPUs (AMD EPYC).", "Together these used 99 vCPU-minutes."]}}